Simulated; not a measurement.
{"series": "Responses to fields and strains: AlN with 4 Ca on cation sites and 4 X on cation sites, in a cell of 48 formula units, as a film at -2% strain", "what_changes": "the element X", "about": "These values are gathered from the members' own records, and the series may have further members that aren't given here. A pair of members is compared in the methods that have both. The methods disagree on it if two put it in opposite orders, each by more than any stated margin, and it's otherwise too close to tell if one is within that margin. Signs are counted likewise. A percentage is null where the mean size is within the margin. Agreement between methods doesn't show that they're right.", "quantities": [{"quantity": "the wurtzite phase's static permittivity along c", "methods_and_checks": ["DFT, for one domain at 0 K, from structures that the learned potential PET-MAD proposed. Each functional has its own relaxations. Against measurements, the static permittivity of stress-free cells in r²SCAN+rVV10 had errors of −35 to +15% (9 values) in AlN and its alloys."], "members": [{"member": "Ti", "r²SCAN+rVV10": 10.92, "r²SCAN": 10.98, "PBEsol": 11.72, "LDA": 11.43}, {"member": "Zr", "r²SCAN+rVV10": 10.77, "r²SCAN": 10.82, "PBEsol": 11.51, "LDA": 11.25}, {"member": "Hf", "r²SCAN+rVV10": 10.45, "r²SCAN": 10.5, "PBEsol": 11.17, "LDA": 10.91}, {"member": "Si", "r²SCAN+rVV10": 9.66, "r²SCAN": 9.68, "PBEsol": 10.33, "LDA": 10.1}], "agreement": {"margin": 0.05, "all methods": {"on_each_member's_sign": {"agree": 4, "disagree": 0}, "on_each_pair's_order": {"agree": 6, "disagree": 0}}, "r²SCAN against r²SCAN+rVV10": {"on_each_member's_sign": {"agree": 4, "disagree": 0}, "on_each_pair's_order": {"agree": 6, "disagree": 0}, "mean_difference": 0.045, "mean_absolute_difference_as_percent_of_the_mean_size": 0.4, "mean_absolute_difference_in_changes_between_members_as_percent_of_their_mean_size": 2.9}, "PBEsol against r²SCAN+rVV10": {"on_each_member's_sign": {"agree": 4, "disagree": 0}, "on_each_pair's_order": {"agree": 6, "disagree": 0}, "mean_difference": 0.733, "mean_absolute_difference_as_percent_of_the_mean_size": 7.0, "mean_absolute_difference_in_changes_between_members_as_percent_of_their_mean_size": 10.0}, "LDA against r²SCAN+rVV10": {"on_each_member's_sign": {"agree": 4, "disagree": 0}, "on_each_pair's_order": {"agree": 6, "disagree": 0}, "mean_difference": 0.473, "mean_absolute_difference_as_percent_of_the_mean_size": 4.5, "mean_absolute_difference_in_changes_between_members_as_percent_of_their_mean_size": 5.6}}}, {"quantity": "the wurtzite phase's e33, in C/m²", "methods_and_checks": ["DFT, for one domain at 0 K, from structures that the learned potential PET-MAD proposed. Each functional has its own relaxations. Against measurements, the constants e of stress-free cells in r²SCAN+rVV10 had errors of −13 to +24% (14 values) in AlN and its alloys."], "members": [{"member": "Ti", "r²SCAN+rVV10": 1.24, "r²SCAN": 1.2, "PBEsol": 1.33, "LDA": 1.4}, {"member": "Zr", "r²SCAN+rVV10": 1.27, "r²SCAN": 1.23, "PBEsol": 1.35, "LDA": 1.42}, {"member": "Hf", "r²SCAN+rVV10": 1.27, "r²SCAN": 1.22, "PBEsol": 1.34, "LDA": 1.41}, {"member": "Si", "r²SCAN+rVV10": 1.13, "r²SCAN": 1.08, "PBEsol": 1.2, "LDA": 1.27}], "agreement": {"margin": 0.015, "all methods": {"on_each_member's_sign": {"agree": 4, "disagree": 0}, "on_each_pair's_order": {"agree": 4, "disagree": 0, "too_close_to_tell": 2}}, "r²SCAN against r²SCAN+rVV10": {"on_each_member's_sign": {"agree": 4, "disagree": 0}, "on_each_pair's_order": {"agree": 5, "disagree": 0, "too_close_to_tell": 1}, "mean_difference": -0.045, "mean_absolute_difference_as_percent_of_the_mean_size": 3.7, "mean_absolute_difference_in_changes_between_members_as_percent_of_their_mean_size": 8.9}, "PBEsol against r²SCAN+rVV10": {"on_each_member's_sign": {"agree": 4, "disagree": 0}, "on_each_pair's_order": {"agree": 4, "disagree": 0, "too_close_to_tell": 2}, "mean_difference": 0.0775, "mean_absolute_difference_as_percent_of_the_mean_size": 6.3, "mean_absolute_difference_in_changes_between_members_as_percent_of_their_mean_size": 15.6}, "LDA against r²SCAN+rVV10": {"on_each_member's_sign": {"agree": 4, "disagree": 0}, "on_each_pair's_order": {"agree": 4, "disagree": 0, "too_close_to_tell": 2}, "mean_difference": 0.147, "mean_absolute_difference_as_percent_of_the_mean_size": 12.0, "mean_absolute_difference_in_changes_between_members_as_percent_of_their_mean_size": 15.6}}}, {"quantity": "the wurtzite phase's d33 with its plane clamped, in pm/V", "methods_and_checks": ["DFT, for one domain at 0 K, from structures that the learned potential PET-MAD proposed. Each functional has its own relaxations. Against measurements, the constants d of stress-free cells in r²SCAN+rVV10 had errors of −22 to +28% (9 values) in AlN and its alloys."], "members": [{"member": "Ti", "r²SCAN+rVV10": 3.58, "r²SCAN": 3.46, "PBEsol": 4.14, "LDA": 4.16}, {"member": "Zr", "r²SCAN+rVV10": 3.79, "r²SCAN": 3.66, "PBEsol": 4.34, "LDA": 4.38}, {"member": "Hf", "r²SCAN+rVV10": 3.74, "r²SCAN": 3.61, "PBEsol": 4.26, "LDA": 4.29}, {"member": "Si", "r²SCAN+rVV10": 2.97, "r²SCAN": 2.84, "PBEsol": 3.36, "LDA": 3.41}], "agreement": {"margin": 0.05, "all methods": {"on_each_member's_sign": {"agree": 4, "disagree": 0}, "on_each_pair's_order": {"agree": 5, "disagree": 0, "too_close_to_tell": 1}}, "r²SCAN against r²SCAN+rVV10": {"on_each_member's_sign": {"agree": 4, "disagree": 0}, "on_each_pair's_order": {"agree": 5, "disagree": 0, "too_close_to_tell": 1}, "mean_difference": -0.128, "mean_absolute_difference_as_percent_of_the_mean_size": 3.6, "mean_absolute_difference_in_changes_between_members_as_percent_of_their_mean_size": 1.1}, "PBEsol against r²SCAN+rVV10": {"on_each_member's_sign": {"agree": 4, "disagree": 0}, "on_each_pair's_order": {"agree": 5, "disagree": 0, "too_close_to_tell": 1}, "mean_difference": 0.505, "mean_absolute_difference_as_percent_of_the_mean_size": 14.3, "mean_absolute_difference_in_changes_between_members_as_percent_of_their_mean_size": 20.6}, "LDA against r²SCAN+rVV10": {"on_each_member's_sign": {"agree": 4, "disagree": 0}, "on_each_pair's_order": {"agree": 5, "disagree": 0, "too_close_to_tell": 1}, "mean_difference": 0.54, "mean_absolute_difference_as_percent_of_the_mean_size": 15.3, "mean_absolute_difference_in_changes_between_members_as_percent_of_their_mean_size": 18.3}}}, {"quantity": "the wurtzite phase's thickness coupling kt², in %", "methods_and_checks": ["DFT, for one domain at 0 K, from structures that the learned potential PET-MAD proposed. Each functional has its own relaxations. Against measurements, the coupling of stress-free cells in r²SCAN+rVV10 had errors of −4 to +94% (7 values) in AlN and its alloys."], "members": [{"member": "Ti", "r²SCAN+rVV10": 4.4, "r²SCAN": 4.1, "PBEsol": 5.0, "LDA": 5.4}, {"member": "Zr", "r²SCAN+rVV10": 4.8, "r²SCAN": 4.5, "PBEsol": 5.4, "LDA": 5.9}, {"member": "Hf", "r²SCAN+rVV10": 4.9, "r²SCAN": 4.5, "PBEsol": 5.4, "LDA": 5.9}, {"member": "Si", "r²SCAN+rVV10": 3.8, "r²SCAN": 3.5, "PBEsol": 4.2, "LDA": 4.6}], "agreement": {"margin": 0.15, "all methods": {"on_each_member's_sign": {"agree": 4, "disagree": 0}, "on_each_pair's_order": {"agree": 5, "disagree": 0, "too_close_to_tell": 1}}, "r²SCAN against r²SCAN+rVV10": {"on_each_member's_sign": {"agree": 4, "disagree": 0}, "on_each_pair's_order": {"agree": 5, "disagree": 0, "too_close_to_tell": 1}, "mean_difference": -0.325, "mean_absolute_difference_as_percent_of_the_mean_size": 7.3, "mean_absolute_difference_in_changes_between_members_as_percent_of_their_mean_size": 8.1}, "PBEsol against r²SCAN+rVV10": {"on_each_member's_sign": {"agree": 4, "disagree": 0}, "on_each_pair's_order": {"agree": 5, "disagree": 0, "too_close_to_tell": 1}, "mean_difference": 0.525, "mean_absolute_difference_as_percent_of_the_mean_size": 11.7, "mean_absolute_difference_in_changes_between_members_as_percent_of_their_mean_size": 18.9}, "LDA against r²SCAN+rVV10": {"on_each_member's_sign": {"agree": 4, "disagree": 0}, "on_each_pair's_order": {"agree": 5, "disagree": 0, "too_close_to_tell": 1}, "mean_difference": 0.975, "mean_absolute_difference_as_percent_of_the_mean_size": 21.8, "mean_absolute_difference_in_changes_between_members_as_percent_of_their_mean_size": 24.3}}}, {"quantity": "the wurtzite phase's C33, in GPa", "methods_and_checks": ["DFT, for one domain at 0 K, from structures that the learned potential PET-MAD proposed. Each functional has its own relaxations. Against measurements, the stiffness of stress-free cells in r²SCAN+rVV10 had errors of −16 to +14% (19 values) in AlN and its alloys."], "members": [{"member": "Ti", "r²SCAN+rVV10": 347.0, "r²SCAN": 346.0, "PBEsol": 321.0, "LDA": 335.0}, {"member": "Zr", "r²SCAN+rVV10": 336.0, "r²SCAN": 335.0, "PBEsol": 311.0, "LDA": 324.0}, {"member": "Hf", "r²SCAN+rVV10": 339.0, "r²SCAN": 338.0, "PBEsol": 314.0, "LDA": 328.0}, {"member": "Si", "r²SCAN+rVV10": 382.0, "r²SCAN": 380.0, "PBEsol": 356.0, "LDA": 373.0}], "agreement": {"margin": 1.5, "all methods": {"on_each_member's_sign": {"agree": 4, "disagree": 0}, "on_each_pair's_order": {"agree": 6, "disagree": 0}}, "r²SCAN against r²SCAN+rVV10": {"on_each_member's_sign": {"agree": 4, "disagree": 0}, "on_each_pair's_order": {"agree": 6, "disagree": 0}, "mean_difference": -1.25, "mean_absolute_difference_as_percent_of_the_mean_size": 0.4, "mean_absolute_difference_in_changes_between_members_as_percent_of_their_mean_size": 2.1}, "PBEsol against r²SCAN+rVV10": {"on_each_member's_sign": {"agree": 4, "disagree": 0}, "on_each_pair's_order": {"agree": 6, "disagree": 0}, "mean_difference": -25.5, "mean_absolute_difference_as_percent_of_the_mean_size": 7.3, "mean_absolute_difference_in_changes_between_members_as_percent_of_their_mean_size": 2.7}, "LDA against r²SCAN+rVV10": {"on_each_member's_sign": {"agree": 4, "disagree": 0}, "on_each_pair's_order": {"agree": 6, "disagree": 0}, "mean_difference": -11.0, "mean_absolute_difference_as_percent_of_the_mean_size": 3.1, "mean_absolute_difference_in_changes_between_members_as_percent_of_their_mean_size": 6.8}}}]}